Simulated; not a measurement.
{"formula": "B2SeS2", "space_group": "I4_1md", "property": "lattice thermal conductivity", "of": {"temperature_K": 600}, "method": {"name": "the phonons' Boltzmann equation with three-phonon, four-phonon and isotope scattering, and wave-like tunnelling between branches, on forces from r²SCAN", "program": "The DFT code, phono3py 4.13 and FourPhonon 1.3, with our own scripts for the force constants", "known_error": "In our test of r²SCAN near 300 K on 44 crystals that are bonded in three dimensions, it lay typically 13% above single crystals' measured values and 50% above polycrystals', and one in ten was off by a factor of 2."}, "notes": ["The crystal is taken as perfectly ordered, and any mixing of its elements on one kind of site, as in a solid solution, would usually lower the conductivity, and greatly if their masses differ widely.", "The conductivity is a mean over directions, for the perfect lattice as it is at 0 K, whether or not that survives to this temperature.", "The force constants were fitted to the forces in 128 randomly displaced supercells, with Born charges found by perturbation theory with r²SCAN.", "The strongest bonds set the cubic forces' share, which says little of a loosely held atom.", "The carriers' medians are weighted by the heat that each mode carries, and that of the free path needn't be the product of the other two. These medians follow whichever modes still carry the heat, so more scattering can raise them.", "Branches are counted from the lowest at each wavevector.", "The phonons' mesh has 810 wavevectors, and a listed mode's share of the heat is that of all its equivalent wavevectors together. The modes nearest Γ also stand for the longer waves that the mesh misses, so their shares, and those of the lowest frequencies, depend on the mesh.", "Tunnelling between branches is in the conductivity, and is left out of the shares of the heat and of the medians.", "Wavevectors q are in the reciprocal axes of the conventional cell.", "The remaining notes are on the crystal's structure and ground state.", "The gap in r²SCAN is typically 20 to 30% too narrow, by our tests."], "values": {"conductivity_W_per_m_K": 7.5, "conductivity_by_axis_W_per_m_K": {"a": 7.5, "b": 7.5, "c": 7.5}, "isotopically_pure_conductivity_W_per_m_K": 7.8, "conductivity_in_100_nm_grains_W_per_m_K": 4.5, "conductivity_by_axis_within_one_100_nm_grain_W_per_m_K": {"a": 4.7, "b": 4.7, "c": 4.2}, "frequency_below_which_heat_is_carried_in_100_nm_grains_cm-1": {"50%": 113, "90%": 294}, "percent_of_heat_by_the_lowest_three_branches_in_100_nm_grains": 50, "lattice_thermal_diffusivity_mm2_per_s": 3.2, "isochoric_heat_capacity_MJ_per_m3_K": 2.37, "heat_carriers": {"median_free_path_nm": 55, "median_speed_km_per_s": 3.4, "median_lifetime_ps": 16, "percent_of_heat_capacity_that_carries_half_the_heat": 0.56}, "frequency_below_which_heat_is_carried_cm-1": {"50%": 63, "90%": 263}, "percent_of_heat_by_frequency_cm-1": {"0 to 50": 35, "50 to 100": 29, "100 to 150": 15, "150 to 200": 4, "200 to 250": 5, "250 to 300": 7, "300 to 350": 2, "over 350": 3}, "percent_of_heat_by_branch": {"1": 18, "2": 22, "3": 27, "4": 5, "5": 7, "6": 1, "7 to 30": 18}, "modes_that_carry_the_most_heat": [{"branch": 3, "at": "q = (1/9, 0, 0)", "equivalent_wavevectors": 4, "frequency_cm-1": 46, "speed_km_per_s": 6.9, "lifetime_ps": 47, "percent_of_heat": 6.5}, {"branch": 2, "at": "q = (1/9, 0, 1/5)", "equivalent_wavevectors": 8, "frequency_cm-1": 43, "speed_km_per_s": 4.2, "lifetime_ps": 47, "percent_of_heat": 4.8}, {"branch": 3, "at": "q = (0, 0, 1/5)", "equivalent_wavevectors": 2, "frequency_cm-1": 47, "speed_km_per_s": 6.0, "lifetime_ps": 66, "percent_of_heat": 4.5}, {"branch": 3, "at": "q = (1/9, 0, 1/5)", "equivalent_wavevectors": 8, "frequency_cm-1": 63, "speed_km_per_s": 5.5, "lifetime_ps": 24, "percent_of_heat": 4.3}, {"branch": 2, "at": "q = (1/9, 0, 0)", "equivalent_wavevectors": 4, "frequency_cm-1": 27, "speed_km_per_s": 4.4, "lifetime_ps": 66, "percent_of_heat": 3.7}, {"branch": 1, "at": "q = (1/9, 1/9, 1/5)", "equivalent_wavevectors": 8, "frequency_cm-1": 47, "speed_km_per_s": 3.8, "lifetime_ps": 38, "percent_of_heat": 2.8}, {"branch": 3, "at": "q = (1/9, 1/9, 0)", "equivalent_wavevectors": 4, "frequency_cm-1": 56, "speed_km_per_s": 5.5, "lifetime_ps": 33, "percent_of_heat": 2.6}, {"branch": 1, "at": "q = (1/9, 0, 1/5)", "equivalent_wavevectors": 8, "frequency_cm-1": 38, "speed_km_per_s": 3.5, "lifetime_ps": 35, "percent_of_heat": 2.5}], "heat_capacity_weighted_anharmonic_linewidth_percent_of_frequency": 1.4, "cubic_forces_at_classical_thermal_displacements_percent_of_harmonic": 18, "four_phonon_percent_of_heat_carrying_phonons_scattering": 5, "tunnelling_percent_of_conductivity": 3}, "structure": {"cell": {"a": 6.008, "c": 8.811}, "sites": [["B", "8b", 0, 0.2235, 0], ["Se", "4a", 0, 0, 0.6168], ["S", "8b", 0, 0.2641, 0.2163]], "relaxed_in": "r²SCAN", "starting_structure": "a calculated one from the Alexandria database"}, "ground_state": {"method": "r²SCAN", "program": "dft", "energy_above_hull_meV_per_atom": 59, "magnetic_order": "none"}, "notes_on_the_results": {"notes": ["The conductivity would be 6% higher without four-phonon scattering, and unchanged in the relaxation-time approximation.", "Our own correction for the longest sound waves, which phono3py's mesh samples poorly, gives 16% of the conductivity.", "The grains' walls are taken to scatter every phonon. The conductivity in grains includes 0.25 W/(m K) of tunnelling, which was calculated again with the walls' scattering added to the modes' widths. The values by axis within one grain include tunnelling.", "Tunnelling isn't calculated again for the mean values without four-phonon scattering and with one isotope of each element, but is held at 0.25 W/(m K).", "By the fitted force constants, the lowest optical mode at Γ is 110 cm⁻¹, moving the atoms mostly perpendicular to c, with 86% of its kinetic energy on Se and 11% on S; and the lowest mode of the waves that double the cell, at q = (1/2, 0, 1/2), is 77 cm⁻¹, moving the atoms mostly perpendicular to c, with 76% of its kinetic energy on Se and 18% on S. A mode can be low because its atoms are heavy, so these shares needn't show which atom is held most loosely.", "A separate calculation of its harmonic spectrum, by frozen waves, found no imaginary mode at its own wavevectors."]}, "run_times": {"this_property": ["Drawing of randomly displaced supercells: 1 s on 4 vCPUs (Intel Xeon).", "r²SCAN single point, 78 runs: from 5 s (50 atoms, 9 k-points) to 28 s (50 atoms, 12 k-points) on 16 vCPUs, summing to 11 min.", "r²SCAN single point, 54 runs: from 11 s (30 atoms, 12 k-points) to 20 s (40 atoms, 9 k-points) on 4 vCPUs, summing to 13 min.", "r²SCAN DFPT permittivity and Born charges with their ground state (10 atoms, 5×5×5 k-mesh, further k-points of its own for the field's response): 13 s on 16 vCPUs (AMD EPYC).", "phono3py and FourPhonon, phonon Boltzmann transport with three-phonon scattering and randomly sampled four-phonon processes, after a fit of force constants to given forces (10 atoms, 810 three-phonon q-points): 3.4 min on 16 vCPUs (AMD EPYC).", "Together these used 4.8 vCPU-hours."]}}